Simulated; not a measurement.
{"formula": "Fe(O2)F2", "space_group": "P-1", "property": "electric field gradients and quadrupole couplings", "method": {"name": "r²SCAN+U+rVV10 (U = 2.5 eV on Fe)", "program": "dft", "known_error": "In our tests on 74 crystals, none a known magnet or with a U, 83 quadrupole couplings lay typically 10% from the measured ones, but small ones can be far off, and in four salts with nearly degenerate d orbitals Fe's Mössbauer splittings were mostly 1.6 to 3 times too large."}, "notes": ["The gradients are for atoms at rest. Vzz is the tensor's principal value of largest size. A coupling is the size of eQVzz/h, for the isotope's tabulated quadrupole moment Q (Stone, IAEA, INDC(NDS)-0833, 2021).", "The gradients are those of the magnetic state, whose order, uneven filling of the orbitals or slight distortion can give a site a gradient or an asymmetry that the structure's symmetry forbids. Where it makes a site's atoms differ, the largest is given. An NQR line leaves out the hyperfine field of that order, which would split it.", "The remaining notes are on the crystal's structure and ground state.", "In our tests on oxides, the gap in r²SCAN with a U missed measured ones by 0.5 eV on average, and was about as often too wide as too narrow.", "r²SCAN+U+rVV10 can choose the wrong magnetic order, or give one to a crystal that really has none."], "caution": "The crystal's structure or ground state is in some doubt; see the notes after the results.", "values": {"sites": {"Fe": {"Vzz_1e21_V_per_m2": 15.3, "asymmetry": 0.41}, "O": {"Vzz_1e21_V_per_m2": 14.4, "asymmetry": 0.01, "Vzz_axis": "towards a neighbouring O", "isotope": "17O", "quadrupole_coupling_size_MHz": 8.91, "highest_NQR_line_MHz": 2.67}, "F": {"Vzz_1e21_V_per_m2": -4.58, "asymmetry": 0.28}}}, "structure": {"cell": {"a": 3.21, "b": 3.226, "c": 7.341, "alpha": 89.88, "beta": 86.01, "gamma": 62.84}, "sites": [["Fe", "1a", 0, 0, 0], ["O", "2i", 0.0782, 0.8831, 0.5652], ["F", "2i", 0.3512, 0.3171, 0.8753]], "relaxed_in": "r²SCAN+U+rVV10 (U = 2.5 eV on Fe)", "starting_structure": "a calculated one from the Alexandria database"}, "ground_state": {"method": "r²SCAN+U+rVV10", "program": "dft", "energy_above_hull_meV_per_atom": 198, "magnetic_order": "antiferromagnetic", "kind_of_order_is_decided_in_this_method": null}, "notes_on_the_results": {"notes": ["By Löwdin's projections, O's p orbital along the axis of Vzz holds 1.17 electrons, and the two across it 1.49 each on average. These counts move charge from anions to cations, so they compare only between sites with like neighbours, and to about 0.03 electron. In our tests such counts followed large changes of a gradient, but not always those of about 10%.", "The remaining notes are on the crystal's structure and ground state.", "The crystal's relaxation began in space group C2/m with 5 atoms in the primitive cell, and didn't keep that symmetry.", "The crystal holds O₂ or O₃ units that are hardly reduced. They gain from oxygen's fitted energy without having reacted, so it looks more stable than it is.", "The electrons with a U may settle in several states, and this is the lowest that a search found in this cell."]}, "run_times": {"this_property": ["r²SCAN+U+rVV10 single point with electric field gradients (10 atoms, 288 k-points, spin-polarised): 31 s on 16 vCPUs (Intel Xeon).", "r²SCAN+U+rVV10 single point (10 atoms, 288 k-points, spin-polarised): 40 s on 16 vCPUs (Intel Xeon).", "Together these used 19 vCPU-minutes."]}}